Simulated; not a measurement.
{"formula": "Cu12Sb4S13", "space_group": "I-43m", "property": "the elastic constants, and the bulk, shear and Young's moduli", "method": {"name": "small strains, starting from the crystal as relaxed in PBE", "program": "our DFT code", "run_in": "PBE", "as_run": ["Our DFT code strained the relaxed crystal, in PBE."], "in_general": "The cell is strained slightly along each independent direction, its atoms are relaxed, and the elastic constants are read from the stresses, in the ground state's own method and magnetic order. The moduli are Hill's means for a dense polycrystal at 0 K. They say how a perfect crystal gives at first, and nothing of when it yields or breaks. Our DFT code, VASP or ABINIT gives the forces and stresses, and our own scripts fit the constants to them. Outside our DFT code they also relax the atoms, and they correct VASP's stress for its cutoff."}, "notes": ["Our DFT code strained the relaxed crystal, in PBE."], "caution": "Some of these results are doubtful; see the notes after them.", "structure": {"cell": {"a": 10.389}, "sites": [["Cu", "12d", 0.25, 0.5, 0], ["Cu", "12e", 0.2223, 0, 0], ["Sb", "8c", 0.2283, 0.2283, 0.2283], ["S", "2a", 0, 0, 0], ["S", "24g", 0.1161, 0.1161, 0.6347]], "relaxed_in": "PBE", "starting_structure": "a measured one from the Crystallography Open Database"}, "values": {"bulk_modulus_in_GPa": null, "shear_modulus_in_GPa": null, "Young's_modulus_in_GPa": null}, "notes_on_the_results": {"notes": ["Stiffness: a strain of about 2% moves atoms by up to 0.43 Å, too far for the stresses to be taken as linear in it, so there are no reliable elastic constants. The crystal is very soft along that motion, or unstable. Atoms of the site Cu2 move furthest, one of them roughly along [10−1], under the strain ε₃ = −2%, ε₆ = +3%.", "A linear fit to the stresses all the same gives, in GPa, C₁₁ = 71.6, C₁₂ = 47.4, C₄₄ = 8.1 (atoms relaxed under strains of about 2%). Hill's mean of those gives a bulk modulus of 55.5 GPa and a shear modulus of 9.5 GPa. These numbers may be far off, and don't count as results."]}, "run_times": {"this_calculation": ["Our DFT code, PBE relaxation in a fixed cell for the elastic constants, 2 runs (29 atoms, 8×8×8 k-mesh): 24 min (14 steps) and 36 min (12 steps) on 16 vCPUs."]}}